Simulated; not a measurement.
{"formula": "TaRuAs", "space_group": "F-43m", "property": "self-trapping of a carrier as a small polaron", "of": {"carrier": "hole"}, "method": {"name": "r²SCAN supercell at one k-point, searched from several distortions in PBEsol, with the carrier's self-interaction avoided by taking its energy from an orbital of the distorted, neutral cell and its forces from a run with a twentieth of it", "program": "VASP 6.6.1, with our DFT code for the permittivities", "known_error": "In 34 cases in oxides and halides, of which only three were free holes, it agreed with measurement on whether a carrier traps itself."}, "notes": ["A starting distortion around a single atom was calculated for Ru, Ta and As. Much of the valence-band top lies on Ru.", "The values leave out spin–orbit coupling."], "structure": {"cell": {"a": 5.934}, "sites": [["Ta", "4a", 0, 0, 0], ["Ru", "4c", 0.25, 0.25, 0.25], ["As", "4b", 0.5, 0.5, 0.5]], "relaxed_in": "r²SCAN", "starting_structure": "a calculated one from the Alexandria database"}, "values": {"trapping_energy_eV": 0.0}, "ground_state": {"method": "r²SCAN", "program": "our DFT code", "energy_above_hull_meV_per_atom": 0, "magnetic_order": "none"}, "notes_on_the_results": {"notes": ["The supercell has 48 atoms, and its images lie 10.3 Å apart. In that cell, at one mean-value k-point, away from Γ, VASP relaxed three starting distortions with PBEsol, in which none bound the hole, and then the likeliest of them with r²SCAN. In r²SCAN, at that k-point, the undistorted cell's highest filled orbital is 64% on Ru, 26% on Ta and 10% on As, counting only what lies within spheres about the atoms.", "No self-trapped hole was found. From the likeliest starting structure it spread too far to count as localised in both functionals, even when the forces that it exerts on the atoms were artificially increased. So the trapping energy is given as 0. A large polaron, wider than the cell, isn't ruled out.", "The remaining notes are on the crystal's structure and ground state.", "At its size, the gap in r²SCAN is typically 20 to 40% too narrow, by our tests, and can be under half the real one."]}, "run_times": {"this_property": ["Our DFT code, r²SCAN single point (3 atoms, 6×6×6 k-mesh): 5 s on 4 vCPUs (Intel Xeon).", "Our DFT code, r²SCAN DFPT Γ-point phonons, permittivity and Born charges with their ground state (3 atoms, 432 k-points, further k-points of its own for the field's response): 23 s on 4 vCPUs (AMD EPYC)."]}}